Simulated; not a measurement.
{"material": "amorphous Sn₄₇Ga₂₂In₂₂W₉ oxide", "nominal_atomic_percent": {"Ga": 7.67, "In": 7.67, "O": 65.16, "Sn": 16.38, "W": 3.14}, "how_its_cells_were_made": "The learned potential PET-MAD-S 1.6 cooled 6 melts of about 102 atoms (starting temperature 3200 to 3900 K) at 69 to 85 K/ps, with its pressure corrected to DFT's, to 45% of their starting temperature, and then to 300 K in a few ps. VASP, in r²SCAN+rVV10 without spin, then relaxed each glass's atoms and volume at 0 K. Springs kept the hot anions from pairing. So fast a quench leaves more disorder than a real glass has, and the composition may really crystallise or unmix.", "cell": "Number 1 of 6. One cell's values scatter about the glass's.", "atoms_in_the_cell": {"Ga": 8, "In": 8, "O": 67, "Sn": 17, "W": 3}, "structure": {"method": "A learned potential's quench, last relaxed in r²SCAN+rVV10 by our DFT code.", "cubic_cell_side_angstrom": 10.917, "positions_angstrom": {"Ga": [[5.1, 4.03, 7.85], [6.08, 1.36, 8.93], [1.27, 5.72, 4.07], [3.39, 0.28, 3.15], [4.09, 8.83, 5.43], [0.43, 2.65, 1.86], [8.02, 4.81, 6.17], [5.74, 4.84, 0.24]], "In": [[5.4, 5.46, 4.73], [8.68, 4.59, 1.43], [6.61, 10.29, 4.19], [10.52, 6.56, 6.86], [3.96, 7.04, 7.7], [6.88, 2.46, 2.89], [1.53, 10.8, 0.21], [10.18, 8.63, 9.63]], "O": [[0.09, 7.13, 3.74], [3.82, 3.5, 6.26], [6.21, 4.53, 6.51], [5.49, 6.45, 2.79], [1.78, 7.52, 1.75], [6.13, 1.67, 7.04], [9.5, 10.58, 10.03], [1.08, 8.84, 10.68], [6.13, 4.74, 9.33], [4.8, 0.54, 1.99], [2.47, 7.44, 9.1], [5.04, 8.91, 2.15], [4.22, 10.58, 4.69], [3.06, 0.91, 7.0], [10.28, 0.71, 6.97], [3.45, 9.02, 7.19], [8.62, 5.77, 7.61], [4.71, 2.64, 9.05], [8.58, 6.56, 2.11], [1.59, 5.9, 5.88], [10.68, 1.67, 3.35], [5.5, 10.48, 8.48], [10.89, 8.52, 7.63], [7.44, 5.86, 4.73], [3.19, 0.94, 10.33], [10.9, 6.71, 10.36], [0.85, 2.91, 6.17], [6.16, 1.41, 4.56], [7.71, 8.61, 3.41], [8.71, 3.5, 3.29], [3.58, 5.11, 8.2], [4.34, 6.96, 5.65], [4.09, 9.57, 10.51], [8.22, 8.12, 9.08], [10.31, 9.57, 2.01], [5.92, 7.33, 8.3], [6.09, 0.81, 10.72], [0.05, 1.29, 0.53], [2.97, 5.5, 3.26], [1.82, 5.08, 10.54], [3.67, 6.75, 0.45], [1.97, 2.97, 8.67], [10.42, 2.63, 9.2], [7.98, 1.65, 8.82], [0.45, 5.11, 8.07], [6.57, 6.51, 0.2], [6.88, 9.29, 0.54], [0.11, 9.98, 4.57], [4.19, 4.0, 0.75], [9.18, 7.94, 5.76], [2.04, 10.43, 2.24], [8.79, 5.01, 10.23], [3.16, 1.95, 3.93], [8.61, 0.05, 5.06], [8.24, 10.24, 7.43], [9.87, 5.25, 5.22], [6.02, 9.15, 5.87], [5.17, 3.71, 3.61], [2.81, 8.36, 3.98], [1.41, 10.78, 8.8], [10.61, 4.04, 0.93], [8.5, 2.07, 0.58], [7.68, 0.45, 2.59], [6.78, 3.83, 1.33], [0.84, 4.0, 3.48], [8.75, 3.01, 6.04], [2.23, 2.62, 1.38]], "Sn": [[7.5, 6.23, 9.23], [3.43, 10.5, 8.56], [3.42, 3.6, 2.7], [2.08, 4.34, 7.06], [8.13, 1.27, 6.75], [4.45, 1.69, 5.62], [0.97, 8.86, 3.08], [3.71, 7.31, 2.43], [10.25, 3.29, 4.65], [10.75, 4.68, 9.92], [9.96, 9.71, 6.29], [6.75, 9.02, 7.75], [8.93, 6.97, 4.04], [1.08, 1.48, 7.62], [3.11, 2.96, 10.34], [6.84, 7.68, 1.82], [9.54, 0.02, 3.19]], "W": [[1.92, 7.01, 10.72], [9.4, 1.44, 10.18], [5.37, 10.31, 0.62]]}}, "density": {"method": "The volume that VASP's r²SCAN+rVV10 gave after the learned potential's quench.", "known_error": "It was 4% from the measured density (root mean square) in 45 oxide glasses and dense films.", "g_per_cm3": 6.53}, "thermal_conductivity": {"method": "Calculated by the harmonic theory of Allen and Feldman, in r²SCAN+rVV10 without spin, by our plane-wave PAW DFT code. That relaxed the cell's atoms again at its volume, to 0.003 eV/Å, and found its force constants by perturbation theory, at 500 eV and Γ. They were interpolated to 4×4×4 wavevectors, with the long-ranged forces of the Born charges. A mode's diffusivity sums its couplings to the others by the heat flux, and we gave that sum's delta function a Gaussian's standard deviation of 1 meV, which is four spacings of the lower half of the modes. The modes have Bose–Einstein statistics, and the structure is frozen at every temperature. Anharmonicity, the long free paths of sound waves, any electrons' heat and a film's interfaces are left out.", "known_error": "It usually reads low, and it failed its check on films. For about 55 bulk oxide glasses at room temperature, it gave a median 0.8 of the measured value, and 0.65 to 1.1 for eight in ten. About a quarter of those were measured as diffusivities, which we multiplied by our own heat capacities. For 19 oxide and nitride films the median was 0.8 too, but that range was 0.5 to 1.6, and it predicted the changes between one laboratory's films no better than assuming none. In–Zn and In–Ga–Zn oxides read 0.45 to 0.75, and no oxide of Hf or Zr could be checked. Other temperatures are nearly unchecked, and the cold values can be much lower still, as Si₃N₄'s was at 100 K.", "at_300_k_w_per_m_k": 0.801, "along_x_y_and_z_at_300_k_w_per_m_k": [0.77, 0.817, 0.817], "by_temperature_w_per_m_k": {"100 K": 0.435, "150 K": 0.581, "200 K": 0.681, "250 K": 0.751, "300 K": 0.801, "400 K": 0.863, "500 K": 0.898, "600 K": 0.919}}, "dielectric_response": {"method": "Perturbation theory in r²SCAN+rVV10 by our DFT code, on a shifted 2×2×2 mesh, with the ions' part from the harmonic modes at Γ. One soft mode can dominate that part in a cell.", "known_error": "These weren't themselves checked against measurements. In 356 oxide cells both constants were a median 2% above those of a method in VASP, whose static constant erred by about 25% against measured oxides. That one was 1.6 to 1.8 times too high for five of nine films with much La or Zr, and only 0.4 to 0.6 of the four highest measured constants, those of Nb₂O₅, SrTa₂O₆, LaLuO₃ and a bismuth borate.", "electronic_dielectric_constant": 4.2, "static_dielectric_constant": 15.4, "mean_born_charges_e": {"Ga": 3.12, "In": 3.39, "O": -2.08, "Sn": 4.14, "W": 5.53}}, "run_times": ["r²SCAN+rVV10 relaxation, perturbation theory with a field and Allen–Feldman sums in our DFT code (103 atoms): 670 s on 16 vCPUs (AMD EPYC)."]}